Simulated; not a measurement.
{"formula": "K3Sc2USe6", "space_group": "C2/m", "property": "electric field gradients and quadrupole couplings", "method": {"name": "r²SCAN+rVV10", "program": "dft", "known_error": "In our tests on 74 crystals, none a known magnet or with a U, 83 quadrupole couplings lay typically 10% from the measured ones, but small ones can be far off, and in four salts with nearly degenerate d orbitals Fe's Mössbauer splittings were mostly 1.6 to 3 times too large."}, "notes": ["The gradients are for atoms at rest. Vzz is the tensor's principal value of largest size. A coupling is the size of eQVzz/h, for the isotope's tabulated quadrupole moment Q (Stone, IAEA, INDC(NDS)-0833, 2021). A site's number counts its element's sites in the structure's order.", "Spin–orbit coupling is left out, which can move the gradients at and beside U. In our tests it moved some heavy elements' by next to nothing, and Bi's in Bi₂Se₃ by over half.", "The gradients are those of the magnetic state, whose order, uneven filling of the orbitals or slight distortion can give a site a gradient or an asymmetry that the structure's symmetry forbids. Where it makes a site's atoms differ, the largest is given. An NQR line leaves out the hyperfine field of that order, which would split it.", "The remaining notes are on the crystal's structure and ground state.", "A partly filled 5f shell has several states in r²SCAN, and a calculation can end in one that is up to 0.1 eV per atom above the lowest, with another gap and another ranking of the magnetic orders.", "The ground state's moments on uranium are the spins alone, without the orbital moments that spin–orbit coupling brings. The real moments on uranium, and their order, may be quite different, or they may vanish.", "r²SCAN puts the filled 5f levels of uranium too high and the empty ones too low, so the real gap may be much wider than r²SCAN's.", "r²SCAN+rVV10 can choose the wrong magnetic order, or give one to a crystal that really has none."], "caution": "The crystal's structure or ground state is in some doubt; see the notes after the results.", "values": {"sites": {"K1": {"Vzz_1e21_V_per_m2": -1.99, "asymmetry": 0.02, "isotope": "39K", "quadrupole_coupling_size_MHz": 2.91, "highest_NQR_line_MHz": 1.45}, "K2": {"Vzz_1e21_V_per_m2": -1.81, "asymmetry": 0.12, "isotope": "39K", "quadrupole_coupling_size_MHz": 2.64, "highest_NQR_line_MHz": 1.32}, "Sc": {"Vzz_1e21_V_per_m2": 0.118, "asymmetry": 0.41, "Vzz_axis": "at 47° to its shortest bond (to Se)", "isotope": "45Sc", "quadrupole_coupling_size_MHz": 0.628, "highest_NQR_line_MHz": 0.132}, "U": {"Vzz_1e21_V_per_m2": null}, "Se1": {"Vzz_1e21_V_per_m2": -4.45, "asymmetry": 0.25}, "Se2": {"Vzz_1e21_V_per_m2": -4.41, "asymmetry": 0.23}}}, "structure": {"cell": {"a": 7.081, "b": 12.268, "c": 7.906, "beta": 107.45}, "sites": [["K", "2a", 0, 0, 0], ["K", "4g", 0, 0.3373, 0], ["Sc", "4h", 0, 0.1672, 0.5], ["U", "2d", 0, 0.5, 0.5], ["Se", "4i", 0.2159, 0, 0.7015], ["Se", "8j", 0.2435, 0.3243, 0.7028]], "relaxed_in": "r²SCAN+rVV10", "starting_structure": "a calculated one from the Alexandria database"}, "ground_state": {"method": "r²SCAN+rVV10", "program": "dft", "energy_above_hull_meV_per_atom": 13, "magnetic_order": "antiferromagnetic", "kind_of_order_is_decided_in_this_method": false}, "notes_on_the_results": {"notes": ["In 10²¹ V/m², Vzz comes out as +10.4 (asymmetry 0.01) at U. That isn't given as a value, since the f shell may be partly filled, and this calculation can't be relied on for which of its orbitals are filled.", "The remaining notes are on the crystal's structure and ground state.", "The magnetic order is undecided, since the lowest states are too close to rank with confidence.", "The gap depends on the order: in r²SCAN+rVV10 and on the same k-points, another state, with a net moment of 3.0 μB per formula unit, has no gap."]}, "run_times": {"this_property": ["r²SCAN+rVV10 single point with electric field gradients, with its SCF unconverged, 2 runs (24 atoms, 144 k-points, spin-polarised): 25 to 52 min each on 16 vCPUs (Intel Xeon).", "r²SCAN+rVV10 single point with electric field gradients (24 atoms, 144 k-points, spin-polarised): 32 min on 32 vCPUs (Intel Xeon).", "Together these used 38 vCPU-hours."]}}